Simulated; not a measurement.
{"formula": "BeCdSi2P4", "space_group": "I-4", "property": "point defect", "of": {"defect": "Dy on Cd's site"}, "method": {"name": "r²SCAN supercell at one k-point, searched from several starting structures in PBEsol, corrected for its size, and set against HSE06's band edges, with the 4f electrons of Dy held in the core, as many as Dy³⁺ has", "program": "VASP 6.6.1, with our DFT code for the band edges and the permittivity, and pydefect 0.10.1 for the correction", "known_error": "This sort of defect wasn't checked systematically, but donors' levels deeper than 0.1 eV were 0.4 eV from measured ones on average, and anion vacancies' 0.6 eV; any level at which the 4f shell of Dy gains or loses an electron is missing, and so is any charge that needs one; formation energies were 0.5 eV off for Schottky and Frenkel pairs, nearly all in halides, and a like calculation of neutral oxygen vacancies was 0.8 eV off."}, "notes": ["Charges from +1 to −3 were calculated, in a supercell of 48 atoms whose images lie 10.0 Å apart. There, at one mean-value k-point, away from Γ, VASP relaxed 21 defect structures with PBEsol, and then, with r²SCAN, the best at each charge that the defect held. A relaxation stops, often at its first step in the second functional, once it is predicted to gain under 4 meV more in the first or 8 meV in the second, and that gain is counted. One that runs out of steps may have up to 50 meV left. The size correction (after Kumagai and Oba) uses a static permittivity of 11.1 to 11.3 by axis.", "The remaining notes are on the crystal's structure and ground state.", "The gap in r²SCAN is typically 20 to 30% too narrow, by our tests."], "caution": "Some of these results are doubtful; see the notes after them.", "values": {"host_band_gap_eV": 2.06, "stable_charges": [1, 0], "transition_levels": [{"charges": "+1/0", "above_valence_band_eV": 1.82, "below_conduction_band_eV": 0.24}], "formation_energy_with_fermi_level_at_valence_band_top_eV": {"+1": 1.08, "0": 2.89, "-1": 5.17, "-2": 7.59}, "formation_energy_with_fermi_level_in_mid_gap_eV": 2.11, "growth_for_these_energies": {"favours_the_defect": "most", "chemical_potentials_from_elements_at_0_K_eV": {"Dy": -3.39, "Cd": -0.43}, "in_equilibrium_with": ["the phases into which the crystal would decompose, in its place", "solid CdSiP₂ from the Materials Project", "solid DyP from the Materials Project", "solid SiP from the Materials Project"]}, "unpaired_electrons_outside_4f_shells": {"+1": 0, "0": 1}, "capture_of_a_carrier": {"charge_before": 0, "captures": "hole", "zero_phonon_line_eV": 1.82, "relaxation_energy_eV": 0.19, "mean_phonon_energy_meV": 23, "huang_rhys_factor": null, "classical_barrier_to_nonradiative_capture_eV": 3.52, "emission_peak_if_radiative_eV": 1.63, "emission_width_at_300_K_eV": 0.24}}, "structure": {"cell": {"a": 5.376, "c": 10.466}, "sites": [["Be", "2a", 0, 0, 0], ["Cd", "2c", 0, 0.5, 0.25], ["Si", "2b", 0, 0, 0.5], ["Si", "2d", 0, 0.5, 0.75], ["P", "8g", 0.2257, 0.2668, 0.8856]], "relaxed_in": "r²SCAN", "starting_structure": "a calculated one from the Open Quantum Materials Database"}, "ground_state": {"method": "r²SCAN", "program": "our DFT code", "energy_above_hull_meV_per_atom": 48, "magnetic_order": "none"}, "notes_on_the_results": {"notes": ["Aligned by the mean electrostatic potential, HSE06's valence-band top lies 0.32 eV below r²SCAN's, and its conduction-band bottom 0.10 eV above r²SCAN's, whose gap is 1.64 eV with the supercell's settings. Unless it is said below, a deep level stays put while those edges move, so its depth changes by that edge's shift.", "No negative state was found to be stable in the gap (though the crossing (0/−1) lies only 0.22 eV inside the conduction band).", "At a charge of +1, it has 4 P at 2.63 Å, where Cd had 4 P at 2.50 Å. At a charge of 0, with one unpaired electron and 42% of the atoms' spin on one Dy, it has 4 P at 2.59 to 2.68 Å, where Cd had 4 P at 2.50 Å, and lies 0.4 Å off the site.", "These energies put the crystal 48 meV per atom above its competing phases of other formulas, so it is taken as level with them, which narrows the chemical potentials' range or fixes them.", "At a charge of 0 the defect can capture a hole from the valence-band top, which frees 1.82 eV. The atoms then move, by 6.3 amu^½ Å in mass-weighted distance, and give 0.19 eV to phonons, so the emission peaks at 1.63 eV. Of that relaxation, 0.04 eV is the correction for the cell's size, mostly for the ions' polarisation beyond it. The motion and its forces are only those within the cell. By the forces that set off that motion, the phonons' mean energy is 23 meV, and so the Huang–Rhys factor is 8.0. That makes the band 0.16 eV wide at half its height in the cold, and 0.24 eV at 300 K. The two states' parabolas cross 3.5 eV up, which is the classical barrier to capture without light. Any error in HSE06's gap passes into these energies. Stiff modes rule the phonons' mean energy, and far softer ones the atoms' motion, so that Huang–Rhys factor can't be trusted. This isn't the light of a transition within Dy's own d or f shells, which wasn't calculated. In our tests in GaN, this method's emission peaks were 0.15 to 0.9 eV too low.", "The 4f electrons of Dy are held in the core, so any band edge, level or trapping that they would bring is left out. At a charge of −1 the extra electrons spread widely from each of the search's usual starting structures that settled in PBEsol, whose conduction band lies too low. So four distorted starting structures were relaxed again at a k-point where that band lies 0.12 eV higher. The lowest structure that kept those electrons localised wasn't the best at that charge back at the usual k-point. A DX centre isn't ruled out.", "With the Fermi level at the valence-band top, the formation energy is 10.43 eV at a charge of −3. By these runs that charge is never stable, and in a larger cell the defect may not keep it.", "At a charge of −1 and −2, where it isn't stable, the last carriers may be the band's own, which only so small a cell holds near the defect. Only the nearest neighbours are listed, so longer bonds may be left out."]}, "run_times": {"this_property": ["Our DFT code, r²SCAN single point (8 atoms, 75 k-points): 6 s on 4 vCPUs (Intel Xeon Platinum 8488C).", "Our DFT code, HSE06 single point with band energies (8 atoms, 75 k-points, bands at 3 k-points): 46 s on 16 vCPUs (AMD EPYC).", "Our DFT code, r²SCAN single point with band energies (8 atoms, 128 k-points, bands at 4 k-points): 6 s on 4 vCPUs (AMD EPYC).", "Our DFT code, r²SCAN DFPT Γ-point phonons, permittivity and Born charges with their ground state (8 atoms, 5×5×5 k-mesh, further k-points of its own for the field's response): 25 s on 16 vCPUs (AMD EPYC).", "pydefect, finite-size charge corrections, 27 runs: 2 to 3 s each on 4 vCPUs (AMD EPYC), summing to 66 s.", "Its runs, timed or not, include those on the perfect crystal, and any on an element, but not those behind its hull of competing phases."]}}